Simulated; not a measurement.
{"formula": "Sc2InB2", "space_group": "Cmmm", "property": "optical response and colour of a metal", "method": {"name": "r²SCAN", "program": "dft", "known_error": "In our tests on 21 metals, its reflectance near 633 nm missed the measured one by 4 percentage points in the median, but by 19 to 28 in copper, TiN and AuAl₂, and in an earlier test by 38 in VN."}, "notes": ["The spectrum is that of independent particles, without local fields or spin–orbit coupling. The free electrons' damping isn't calculated, but taken as 0.1 eV. The transitions between bands are smeared by 0.1 eV, and their lifetimes, which would smooth peaks and dips, are left out.", "A reflectance is a flat surface's at normal incidence, and the colour is that of its mirror reflection in daylight. They and ε are means over polarisations. The film is free-standing and has that mean ε, and the sunlight is AM1.5G. The sphere is far smaller than the wavelength, and a value for a range is a mean over photon energy. The dip is the lowest clear local minimum from 390 to 750 nm, and its place is only rough.", "The lowest plasmon is taken as the first energy at which ε₁ rises through zero with an ε₂ under 2, or under 5 if that zero is sharp. The strongest peak of energy loss can lie far higher. Over 8 eV ε₁ often grazes zero, so the plasmon can be many eV wide, and another zero could have counted. Its energy hasn't been tested against measurement."], "values": {"unscreened_plasma_energy_of_free_electrons_eV": 4.17, "least_unscreened_plasma_energy_over_polarisations_eV": 3.41, "polarisation_of_plasmon_and_onset": "along a", "lowest_plasmon_eV": 16.17, "interband_onset_eV": null, "reflectance_percent": {"450 nm": 44, "550 nm": 41, "633 nm": 45, "650 nm": 46}, "permittivity_at_633_nm": {"ε1": 2.1, "ε2": 14}, "dip_in_reflectance": {"wavelength_nm": 520, "reflectance_percent": 40}, "interband_ε2": {"0.5 eV": 34, "0.75 eV": 27, "1 eV": 18, "1.25 eV": 16, "1.5 eV": 16, "2 eV": 14, "3 eV": 13, "5 eV": 8.7}, "colour_CIELAB": {"L*": 71, "a*": 4, "b*": -2, "C*": 5}, "sunlight_absorbed_by_an_opaque_piece_percent": 49, "daylight_through_a_10_nm_film_percent": 34, "width_of_hyperbolic_range_eV": 0.0, "absorption_of_a_small_sphere_in_water_um2_per_um3": {"400 to 700 nm": 15, "700 to 1350 nm": 7.7}, "mean_interband_ε2_from_800_to_2500_nm": 21}, "structure": {"cell": {"a": 3.203, "b": 12.579, "c": 3.634}, "sites": [["Sc", "4i", 0, 0.1471, 0], ["In", "2c", 0.5, 0, 0.5], ["B", "4j", 0, 0.2797, 0.5]], "relaxed_in": "r²SCAN", "starting_structure": "a calculated one from the Open Quantum Materials Database"}, "ground_state": {"method": "r²SCAN", "program": "dft", "energy_above_hull_meV_per_atom": 98, "magnetic_order": "none"}, "notes_on_the_results": {"notes": ["The free electrons' plasma energy is 4.17 eV (5.0 along a, 3.9 along b and 3.4 along c). The plasmon is given for light polarised along a, where the crystal conducts best. That polarisation's ε₁ first rises through zero at 1.47 eV, but with an ε₂ of 9.8 that is too damped to count as a plasmon. The lowest zero that is sharp, or has little loss, is the plasmon at 16.17 eV.", "For light polarised along a, the ε₂ of the transitions between bands is already over 1 at 0.3 eV, the lowest energy that is looked at, so no onset is given. A clear window, in which it stays under 1 just above the plasmon, is looked for only where the plasmon lies under 5 eV.", "At 633 nm, depending on the polarisation, it reflects 39% along a, 49% along b and 49% along c, a contrast of 10 points.", "The absorption of a small sphere of it in water has no strong, clear peak between 0.5 and 5 eV, but rises to 55 μm² per μm³ by 5 eV. The sphere's plasmon needs ε₁ near −3.5 and a small ε₂.", "From 3.75 eV to 5.20 eV, ε₁ is negative for one polarisation and positive for another, and that is the widest of several such stretches. But to count as hyperbolic it has to be larger in size than ε₂ in both, and no such range is 0.05 eV wide. Within that stretch it comes nearest at 4.06 eV, where ε is −2.4 + 12i along a, 2.7 + 14i along b and 2.1 + 12i along c."]}, "run_times": {"this_property": ["r²SCAN single point with independent-particle optics (5 atoms, 900 k-points, 450-point k-mesh for the optics, 55 bands, k·p interpolation between the k-points): 44 s on 4 vCPUs (Intel Xeon)."]}}